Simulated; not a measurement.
{"formula": "Ba2MgSb2", "space_group": "Ibam", "property": "large polarons", "method": {"name": "r²SCAN+rVV10, by Fröhlich's model and Feynman's solution of it, from the band masses, the Born charges and the vibrations at Γ, with the response to a field in r²SCAN", "program": "dft", "known_error": "In our tests on six simple semiconductors and halides, the electrons' coupling lay within 20% of the value that follows from measurements in five (listed by Devreese, arXiv:cond-mat/0004497) and was half of it in CuCl (whose measured phonon we took from memory), and holes, edges of d or f bands and compounds of Pb, Bi or Po weren't tested."}, "notes": ["Spin–orbit coupling is left out. Where an edge is made of the levels of Sb, other than s levels, it can change that carrier's mass severalfold, and the other values change with the mass.", "Masses are in electron masses, at the polar phonons' energy from each band edge, and α is the Fröhlich coupling. The model leaves out short-range forces, which can trap a carrier whatever its α.", "Here k is in the reciprocal vectors of the cell that is given.", "The remaining notes are on the crystal's structure and ground state.", "Without spin–orbit coupling, a narrow gap in r²SCAN+rVV10 of a compound of Sb, Te, Hg or Tl can be too wide as well as too narrow."], "caution": "Some of these results are doubtful; see the notes after them.", "structure": {"cell": {"a": 7.424, "b": 14.312, "c": 7.047}, "sites": [["Ba", "8j", 0.1887, 0.3589, 0], ["Mg", "4a", 0, 0, 0.25], ["Sb", "8j", 0.2141, 0.1128, 0]], "relaxed_in": "r²SCAN+rVV10", "starting_structure": "a guess, made by putting other elements into another crystal's structure, and relaxing or resizing it with learned potentials"}, "values": {"electron_frohlich_coupling": 1.1, "electron_polaron_binding_meV": 19, "electron_polaron_mass_m_e": 0.48, "hole_frohlich_coupling": 1.05, "hole_polaron_binding_meV": 18, "hole_polaron_mass_m_e": 0.46, "mean_longitudinal_polar_phonon_meV": 17}, "ground_state": {"method": "r²SCAN+rVV10", "program": "dft", "energy_above_hull_meV_per_atom": 0, "magnetic_order": "none"}, "notes_on_the_results": {"notes": ["ε∞ is 8.72 and ε₀ is 17.6, and 1/ε∞ − 1/ε₀, as a mean over directions, is 0.0576. The longitudinal polar modes that screen most lie between 12 and 31 meV.", "Electrons, at the zone-boundary point k = (0, 1, 0): the conductivity mass is 0.39, and α uses ⟨√m⟩² = 0.44. Summed over the polar modes, α is 1.10, and with a mean phonon of 17 meV the length √(ħ/2mω) is 22.7 Å. The polaron is bound by 18.9 meV, and its mass is 0.48. With the band's anisotropy, the coupling is taken to add to the polaron's mass as α = 1.26 would in a round band. By direction and band, the masses run from about 0.21 to 1.1 or more, so one mass stands for them only roughly.", "Holes, at the zone-boundary point k = (0, 1, 0): the conductivity mass is 0.37, and α uses ⟨√m⟩² = 0.40. Summed over the polar modes, α is 1.05, and with a mean phonon of 17 meV the length √(ħ/2mω) is 23.7 Å. The polaron is bound by 18.0 meV, and its mass is 0.46. By direction and band, the masses run from about 0.24 to 0.77 or more, so one mass stands for them only roughly. Another valley at a point near k = (0.17, 0, 0), 0.08 eV further from the gap, is left out.", "With so narrow a calculated gap, ε∞ and a light band's mass can be far off, and the polarons' values with them."]}, "run_times": {"this_property": ["r²SCAN+rVV10 finite-difference Γ-point phonons with their ground state (10 atoms, 72 k-points): 80 s on 16 vCPUs (AMD EPYC).", "r²SCAN DFPT permittivity and Born charges with their ground state (10 atoms, 72 k-points, 324-point k-mesh for the density and further k-points of its own for the field's response): 2.5 min on 16 vCPUs (AMD EPYC).", "r²SCAN+rVV10 single point with band energies (10 atoms, 72 k-points, bands at 56 k-points): 10 s on 16 vCPUs (AMD EPYC).", "r²SCAN+rVV10 single point with band energies, 3 runs (10 atoms, 72 k-points): from 11 s (bands at 1 k-point) to 15 s (bands at 20 k-points) on 4 vCPUs (AMD EPYC), summing to 40 s.", "Together these used 66 vCPU-minutes."]}}